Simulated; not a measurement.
{"formula": "ScB2", "space_group": "P6/mmm", "property": "the elastic constants, and the bulk, shear and Young's moduli, in a hybrid", "method": {"name": "small strains in a hybrid, starting from the crystal as relaxed in HSEsol", "program": "dft", "run_in": "HSEsol", "as_run": ["The DFT code strained the relaxed crystal in HSEsol. Its stresses are corrected for a coarse k-mesh by runs of r²SCAN. r²SCAN has next to no gap there, so that correction is rough."], "in_general": "The crystal is strained slightly along each independent direction, in the hybrid that relaxed it and its own magnetic order. Each cell's atoms are relaxed on a coarse k-mesh, and r²SCAN's change of stress on a fine one corrects for that, except in a magnetic or correlated insulator, or where a strain nearly closes r²SCAN's gap. The moduli are Hill's means at 0 K. The DFT code relaxes the crystal and each strained cell's atoms, and gives the stresses. Our own scripts combine them and fit the constants."}, "caution": "Some of these results are doubtful; see the notes after them.", "values": {"bulk_modulus_in_GPa": 208, "shear_modulus_in_GPa": 220, "Young's_modulus_in_GPa": 487}, "structure": {"cell": {"a": 3.123, "c": 3.487}, "sites": [["Sc", "1a", 0, 0, 0], ["B", "2d", "1/3", "2/3", 0.5]], "relaxed_in": "HSEsol", "starting_structure": "a measured one from the Crystallography Open Database"}, "notes_on_the_results": {"notes": ["The DFT code strained the relaxed crystal in HSEsol. Its stresses are corrected for a coarse k-mesh by runs of r²SCAN. r²SCAN has next to no gap there, so that correction is rough.", "Elastic constants in GPa (atoms relaxed under strains of about 2%, x along a and y in the plane of a and b): C₁₁ = 549, C₁₂ = 49.3, C₁₃ = 65.8, C₃₃ = 420, C₄₄ = 205.", "A polycrystal, by Hill's mean: bulk modulus 208 GPa, shear modulus 220 GPa, Young's modulus 487 GPa, Poisson's ratio 0.11.", "With 1,210 k-points on the coarse mesh in place of 900, the bulk and shear moduli are 208 and 220 GPa, and single strains' stiffnesses move by up to 1%.", "Held at the hybrid's lattice and not its own, and with its atoms relaxed, r²SCAN gives a bulk modulus of 214 GPa and a shear modulus of 216 GPa."], "on_the_method": {"caveats": ["With 1,210 k-points on the coarse mesh in place of 900, the bulk and shear moduli are 208 and 220 GPa, and single strains' stiffnesses move by up to 1%."]}}, "run_times": {"this_calculation": ["r²SCAN relaxation in a fixed cell for the elastic constants, 5 runs (3 atoms, 12,096 k-points): from 3 s (1 step) to 26 s (3 steps) on 16 vCPUs, summing to 62 s.", "HSEsol relaxation in a fixed cell for the elastic constants, 4 runs (3 atoms, 900 k-points): from 13 s (1 step) to 2.0 min (3 steps) on 16 vCPUs, summing to 3.6 min.", "r²SCAN single point for the elastic constants, 10 runs (3 atoms): from 2 s (900 k-points) to 7 s (12,096 k-points) on 4 vCPUs, summing to 36 s.", "r²SCAN single point for the elastic constants, 2 runs (3 atoms, 12,096 k-points): 7 s each on 16 vCPUs (AMD EPYC).", "HSEsol single point for the elastic constants, 4 runs (3 atoms, 1,210 k-points): 15 to 57 s each on 16 vCPUs (AMD EPYC), summing to 2.4 min.", "Together these used 2.0 vCPU-hours."]}}